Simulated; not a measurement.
{"formula": "LaAlWO6", "space_group": "P312", "property": "electronic permittivity and Born charges", "method": {"name": "HSE06 perturbation theory, with the ions held, on the structure from r²SCAN", "program": "dft", "known_error": "In our tests of HSE06 on 19 crystals without moments, the electronic permittivity was typically 2% from the measured one, and at worst 35% too low."}, "notes": ["The indices and the reflectance, at normal incidence, hold well below the gap and above the vibrations, and the polarisability is by Clausius and Mossotti's relation. A single permittivity is a mean over directions, and the single index and the reflectance follow from the mean electronic permittivity. The principal indices are listed lowest first, and the birefringence is their spread.", "Tensors have x along a and y in the plane of a and b, and a Born tensor is that of the atom at its site's listed position, with a row for each direction of the field.", "The structure's stability wasn't tested in HSE06.", "The values leave out spin–orbit coupling.", "The remaining notes are on the crystal's structure and ground state.", "In a wide-gap oxide of Ti, V, Nb, Ta, Mo or W, the gap in r²SCAN is typically 0 to 15% below the measured edge of absorption, by our tests."], "values": {"electronic_permittivity": 3.9, "refractive_index": 1.98, "principal_refractive_indices": [1.945, 1.99, 1.99], "birefringence": 0.045, "reflectance_below_the_gap": 0.107, "electronic_polarisability_Å3_per_formula_unit": 13.5, "electronic_permittivity_tensor": [[3.96, 0, 0], [0, 3.96, 0], [0, 0, 3.78]], "born_charges_e": [{"site": "La", "mean": 4.61, "tensor": [[4.18, 0, 0], [0, 4.18, 0], [0, 0, 5.46]]}, {"site": "Al", "mean": 3.0, "tensor": [[3.7, 0, 0], [0, 3.7, 0], [0, 0, 1.59]]}, {"site": "W", "mean": 6.82, "tensor": [[7.15, 0, 0], [0, 7.15, 0], [0, 0, 6.16]]}, {"site": "O", "mean": -2.4, "tensor": [[-3.21, -0.18, -1.04], [-0.03, -1.8, 0.49], [-1.11, 0.48, -2.2]]}]}, "structure": {"cell": {"a": 5.065, "c": 5.185}, "sites": [["La", "1a", 0, 0, 0], ["Al", "1d", "1/3", "2/3", 0.5], ["W", "1f", "2/3", "1/3", 0.5], ["O", "6l", 0.002, 0.3804, 0.7057]], "relaxed_in": "r²SCAN", "starting_structure": "a calculated one from the Alexandria database"}, "ground_state": {"method": "r²SCAN", "program": "dft", "energy_above_hull_meV_per_atom": 41, "magnetic_order": "none"}, "run_times": {"this_property": ["HSE06 single point (9 atoms, 3×3×3 k-mesh): 8 s on 16 vCPUs (AMD EPYC).", "HSE06 DFPT permittivity and Born charges with their ground state (9 atoms, 3×3×3 k-mesh, further k-points of its own for the field's response): 28 s on 16 vCPUs (Intel Xeon).", "Together these used 9.6 vCPU-minutes."]}}